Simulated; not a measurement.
{"formula": "Cs2La2US6", "space_group": "C2/m", "property": "orbital make-up of the electronic states", "method": {"name": "r²SCAN+rVV10, with Löwdin's projections of the states", "program": "our DFT code", "known_error": "In our tests on 61 crystals, our DFT code and VASP agreed within 0.05 eV on a centre and 1 point on a share nine times in ten, but another choice of orbitals often changes a share by 10 to 60% of itself, and typically moves a centre by 0.1 eV, or by 0.3 for an early metal's d and 0.7 for a metal's p."}, "notes": ["Our DFT code projects the states on free atoms' orbitals, made orthogonal by Löwdin's method, and our own script averages over energy, so counts and shares are approximate.", "A shell's centre is the mean energy of the middle 80% of its filled states, over all its element's atoms, and its marks are the means around their 10% and 90% points. Its count includes its share of the bonds, so a formally empty shell has one too.", "Energies are from the valence-band top, and states are counted down to −12 eV, or −17 for Cs 5p, La 5d, U 6d and S 3p. A shell may have gaps between its marks, so its centre is a mean and needn't be a level. Weight in a distant band can pull a mark far out, and the centre too.", "In reality the 5f states of U are much changed by spin–orbit coupling and by correlation, which are left out, so their figures are only a rough guide.", "The shares of the highest filled and the lowest empty state are means over any states that are degenerate with them. Those within 0.3 eV can differ, since a flatter band nearby can outweigh that state.", "The rest of the states lies in shells that aren't named, such as most elements' outer s, or in no orbital, as between the atoms. Most metals' empty p shells aren't projected on, so their neighbours' counts and shares take in part of that weight.", "The empty d shell of Cs isn't projected on, so the other atoms' shares take in part of that weight.", "The d shells of La and U are wide enough to take in part of the neighbours' states, so their weight in the filled states can be too high.", "The f shell of La is empty in the free atom, so its count is mixed in from other states, and its weight in the filled states depends much on the projection.", "These states are calculated without spin–orbit coupling, which would split Cs 5p.", "The remaining notes are on the crystal's structure and ground state.", "A partly filled 5f shell has several states in r²SCAN, and a calculation can end in one that is up to 0.1 eV per atom above the lowest, with another gap and another ranking of the magnetic orders.", "The ground state's moments on uranium are the spins alone, without the orbital moments that spin–orbit coupling brings. The real moments on uranium, and their order, may be quite different, or they may vanish.", "r²SCAN puts the filled 5f levels of uranium too high and the empty ones too low, so the real gap may be much wider than r²SCAN's.", "r²SCAN+rVV10 can choose the wrong magnetic order, or give one to a crystal that really has none."], "caution": "The crystal's structure or ground state is in some doubt; see the notes after the results.", "values": {"filled_shells": {"Cs 5p": {"electrons_per_atom": 6.0, "centre_eV": -8.87, "lower_mark_eV": -9.2, "upper_mark_eV": -8.7}, "La 5d": {"electrons_per_atom": 1.7, "centre_eV": null, "lower_mark_eV": null, "upper_mark_eV": -2.1}, "La 4f": {"electrons_per_atom": 0.2, "centre_eV": -2.03, "lower_mark_eV": -4.3, "upper_mark_eV": -1.5}, "U 6d": {"electrons_per_atom": 2.3, "centre_eV": null, "lower_mark_eV": null, "upper_mark_eV": -2.5}, "U 5f": {"electrons_per_atom": 2.9, "centre_eV": -0.73, "lower_mark_eV": -2.3, "upper_mark_eV": 0.0}, "S 3p": {"electrons_per_atom": 4.8, "centre_eV": -2.49, "lower_mark_eV": -3.5, "upper_mark_eV": -1.7}}, "shares_within_0.3_eV_of_the_valence_band_top_percent": {"U 5f": 88, "S 3p": 8, "La 5d": 2, "La 4f": 1, "the rest": 1}, "shares_within_0.3_eV_of_the_conduction_band_bottom_percent": {"U 5f": 78, "S 3p": 10, "La 5d": 7, "La 4f": 2, "the rest": 4}, "shares_of_the_highest_filled_state_percent": {"U 5f": 87, "S 3p": 11, "La 4f": 1, "La 5d": 1, "the rest": 1}, "shares_of_the_lowest_empty_state_percent": {"U 5f": 75, "La 5d": 14, "S 3p": 6, "La 4f": 1, "the rest": 3}}, "structure": {"cell": {"a": 7.316, "b": 12.611, "c": 8.482, "beta": 107}, "sites": [["Cs", "4g", 0, 0.1702, 0], ["La", "4h", 0, 0.3339, 0.5], ["U", "2c", 0, 0, 0.5], ["S", "4i", 0.2513, 0, 0.3194], ["S", "8j", 0.2186, 0.1597, 0.6808]], "relaxed_in": "r²SCAN+rVV10", "starting_structure": "a calculated one from the Alexandria database"}, "ground_state": {"method": "r²SCAN+rVV10", "program": "our DFT code", "energy_above_hull_meV_per_atom": 32, "magnetic_order": "antiferromagnetic"}, "notes_on_the_results": {"notes": ["Part of La 5d lies far down, among the s bands, which pull its lower mark down to −12.1 eV, and can pull its centre too, which comes out at −3.83 eV, so neither is given as a value.", "Part of U 6d lies far down, among the s bands, which pull its lower mark down to −12.3 eV, and can pull its centre too, which comes out at −4.62 eV, so neither is given as a value.", "The highest energy at which Cs 5p holds most of the states is −8.63 eV, and the next band begins 4.70 eV above that.", "The remaining notes are on the crystal's structure and ground state.", "In its magnetic order, a distortion strains the crystal by up to 0.2%, which is averaged out in the structure that is given."]}, "run_times": {"this_property": ["Our DFT code, r²SCAN+rVV10 single point with density of states (22 atoms, 48 k-points, 280-point k-mesh for the density of states, spin-polarised): 15 min on 16 vCPUs (Intel Xeon)."]}}